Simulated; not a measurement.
{"formula": "Li2CdHfF8", "space_group": "I-4", "property": "band gap", "method": {"name": "HSE06, without phonons or spin–orbit coupling, but for the values that name the coupling", "program": "dft"}, "notes": ["HSE06's band edges were sought on its k-mesh, at points where the ground state's bands lie at or near their edges, and where its own levels pointed to a narrower gap. So a place that symmetry doesn't fix is usually taken from those bands, and is only rough.", "The change that spin–orbit coupling makes to the gap is from HSE06 made self-consistent with it.", "Coordinates of k are in the reciprocal axes of the conventional cell."], "values": {"band_gap_eV": 8.19, "gap_type": "indirect", "valence_top_at": "near k = (0.43, 0.3, 0.46)", "conduction_bottom_at": "Γ", "least_direct_gap_eV": 8.37, "least_direct_gap_at": "Γ", "band_gap_with_spin_orbit_eV": 8.18, "least_direct_gap_with_spin_orbit_eV": 8.36}, "structure": {"cell": {"a": 5.076, "c": 10.473}, "sites": [["Li", "2a", 0, 0, 0], ["Li", "2c", 0, 0.5, 0.25], ["Cd", "2b", 0, 0, 0.5], ["Hf", "2d", 0, 0.5, 0.75], ["F", "8g", 0.1503, 0.2881, 0.9117], ["F", "8g", 0.1859, 0.784, 0.3205]], "relaxed_in": "r²SCAN", "starting_structure": "a calculated one, made by putting other elements into a structure from the Materials Project or the Crystallography Open Database and relaxing it with the learned potential PET-OMat"}, "ground_state": {"method": "r²SCAN", "program": "dft", "energy_above_hull_meV_per_atom": 0, "band_gap_eV": 6.71, "band_gap_with_spin_orbit_eV": 6.7, "magnetic_order": "none"}, "notes_on_the_results": {"on_the_method": {"known_error": "In our tests on 19 halides to which it gave over 6 eV, HSE06 was 2 eV narrower than the measured gap on average."}}, "run_times": {"this_property": ["HSE06 single point with band energies, 2 runs (12 atoms): 18 s (32 k-points, bands at 1 k-point) and 19 s (4×4×4 k-mesh, bands at 2 k-points) on 16 vCPUs (Intel Xeon).", "HSE06+SOC single point with band energies (12 atoms, 32 k-points, bands at 1 k-point): 55 s on 16 vCPUs (Intel Xeon).", "Together these used 25 vCPU-minutes."]}}